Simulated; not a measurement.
{"formula": "Hf2MoB6", "space_group": "P6/mmm", "property": "magnetic ground state among collinear orders", "method": {"name": "r²SCAN", "program": "dft", "known_error": "On metals with no moment on V to Ni or in an f shell in our tests, it told rightly whether a magnet has a net moment or is an antiferromagnet in 4 of 7, gave moments to 7 of 18 that have no magnetic order, and made weak magnets' moments several times too large. Its competing phases and elements may have used any of our builds. Put on one zero, their energies agreed within 0.13 meV per atom in nine of ten, but about one magnetic run in fifty ended in another state."}, "notes": ["The moments are spins alone, and a site's is that within a sphere whose radius is about 0.4 of its atom's shortest bond.", "The values with spin–orbit coupling rest on a further run, with no atom moved and the spins started along c. All the others leave it out.", "r²SCAN can give a metal moments that are too large, or that the real one lacks, and can choose the wrong order."], "caution": "Some of these results are doubtful; see the notes after them.", "values": {"magnetic_order": "ferromagnetic", "kind_of_order_is_decided_in_this_method": false, "net_moment_μB_per_formula_unit": 0.62, "magnetisation_T": 0.084, "site_moments_μB": {"Mo": 0.44}, "spin_polarisation_at_fermi_level_percent": -2, "with_spin_orbit": {"sizes_of_spin_moments_μB": {"Mo": 0.42}, "net_spin_moment_μB_per_formula_unit": 0.57}, "without_it_on_the_same_k_points": {"sizes_of_spin_moments_μB": {"Mo": 0.42}, "net_spin_moment_μB_per_formula_unit": 0.58}, "list_of_orders": [{"order": "parallel spins", "energy_meV_per_magnetic_atom": 0}, {"order": "spins opposed in none of the Mo–Mo pairs at 3.45 Å and 2/3 at 5.35 Å", "energy_meV_per_magnetic_atom": 4.1}, {"order": "spins opposed in half of the Mo–Mo pairs at 3.45 Å and none at 5.35 Å (0.3 μB on Mo)", "energy_meV_per_magnetic_atom": 40}, {"order": "no moments", "energy_meV_per_magnetic_atom": 41}]}, "structure": {"cell": {"a": 5.352, "c": 3.446}, "sites": [["Hf", "2c", "1/3", "2/3", 0], ["Mo", "1a", 0, 0, 0], ["B", "6k", 0.3305, 0, 0.5]], "relaxed_in": "r²SCAN", "starting_structure": "a calculated one from the Alexandria database"}, "ground_state": {"method": "r²SCAN", "program": "dft", "energy_above_hull_meV_per_atom": 71}, "notes_on_the_results": {"notes": ["By their coarse meshes of k-points, the list's energies can be several meV off.", "The polarisation is averaged over about 0.1 eV, and is negative since it favours the minority spin.", "The magnetic order is undecided, since the lowest states are too close to rank with confidence. One of them has opposed spins and no net moment, and the values are for another.", "This is the lowest state found from six collinear starts. The list's distances and energies, per Mo, are from rougher runs with fewer k-points, on the structure relaxed from parallel spins. With the two compared states relaxed and with the full k-points, the best other state lies 3.6 meV per Mo higher."]}}